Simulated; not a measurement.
{"formula": "Mg2B", "space_group": "R3m", "property": "plasma frequency and Fermi velocity", "method": {"name": "r²SCAN", "program": "The DFT code and BoltzTraP2 26.3.1", "known_error": "In our tests on 28 metals, its plasma frequencies missed the measured ones by 13% in the median and were mostly too high, most of all in the magnets Fe and FeSn, at 1.7 and 2.6 times the measured."}, "notes": ["BoltzTraP2 interpolated the bands from 4730 irreducible k-points. The sums over the Fermi surface are at 300 K, without spin–orbit coupling. The plasma frequency is Drude's, unscreened. All electrons are taken to have one mean free path λ, which isn't calculated. Correlations that make electrons heavier are left out."], "structure": {"cell": {"a": 3.143, "c": 33.3}, "sites": [["Mg", "3a", 0, 0, 0], ["Mg", "3a", 0, 0, 0.0989], ["Mg", "3a", 0, 0, 0.2548], ["Mg", "3a", 0, 0, 0.5108], ["B", "3a", 0, 0, 0.3828], ["B", "3a", 0, 0, 0.7162]], "relaxed_in": "r²SCAN", "starting_structure": "a calculated one from the Alexandria database"}, "values": {"plasma_frequency_eV": 5.92, "rms_fermi_velocity_1e5_m_per_s": 8.6, "resistivity_times_mean_free_path_1e-16_ohm_m2": 13.1, "lowest_plasma_frequency_eV": 5.13, "highest_plasma_frequency_eV": 6.28, "resistivity_times_mean_free_path_along_best_axis_1e-16_ohm_m2": 12.0, "resistivity_times_mean_free_path_along_worst_axis_1e-16_ohm_m2": 16.3}, "ground_state": {"method": "r²SCAN", "program": "dft", "energy_above_hull_meV_per_atom": 22, "magnetic_order": "none"}, "notes_on_the_results": {"notes": ["The plasma frequency is 6.28 eV in the ab plane and 5.13 along c, with a root mean square of 5.92. On their own k-mesh, these sums have 0.29 states per eV and atom at the Fermi level.", "The resistivity times λ is 12.0 × 10⁻¹⁶ Ω m² in the ab plane and 16.3 along c, with a harmonic mean of 13.1.", "The remaining notes are on the crystal's structure and ground state.", "The crystal's relaxation began in space group Cm with 6 atoms in the primitive cell, and ended within 0.03 Å of the higher symmetry of space group R3m."]}, "run_times": {"this_property": ["r²SCAN single point with band energies, 8 runs (6 atoms, 507 k-points): from 6 s (bands at 320 k-points) to 24 s (bands at 2,365 k-points) on 16 vCPUs (AMD EPYC), summing to 1.7 min.", "BoltzTraP2, band interpolation and Boltzmann transport, 3 runs (6 atoms, 4 bands): from 14 s (248 irreducible k-points) to 18 s (1,530 irreducible k-points) on 4 vCPUs (AMD EPYC), summing to 46 s.", "BoltzTraP2, band interpolation and Boltzmann transport (6 atoms, 4 bands, 4,730 irreducible k-points): 65 s on 32 vCPUs (AMD EPYC).", "Together these used 65 vCPU-minutes."]}}